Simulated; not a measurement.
{"formula": "Co4ZnAl5", "space_group": "P4/mmm", "property": "magnetic moments under pressure", "method": {"name": "r²SCAN, from cells of slightly less and more volume with the shape and atoms relaxed, at 0 K", "program": "dft", "known_error": "In our tests of r²SCAN on three strongly magnetic metals, the net moment's fall with pressure was within 12% of the measured one in two of them, but three times too small in YFe₂, and in 29 crystals whose d ln m/d ln V was 1 or more, another meta-GGA found no magnetic order in half, and typically differed by a factor of two in the rest."}, "notes": ["The remaining notes are on the crystal's structure and ground state.", "r²SCAN puts the magnetic metals Cr, Fe and Co too low in energy beside many of their compounds, so one that has been made can seem unstable, most of all where that element is among its competing phases.", "r²SCAN can give a metal moments that are too large, or that the real one lacks, and can choose the wrong order."], "values": {"log_moment_slope_with_log_volume": 2.21, "hydrostatic_bulk_modulus_GPa": 152}, "structure": {"cell": {"a": 2.883, "c": 14.505}, "sites": [["Co", "2g", 0, 0, 0.2088], ["Co", "2g", 0, 0, 0.4041], ["Zn", "1a", 0, 0, 0], ["Al", "1d", 0.5, 0.5, 0.5], ["Al", "2h", 0.5, 0.5, 0.1199], ["Al", "2h", 0.5, 0.5, 0.3087]], "relaxed_in": "r²SCAN", "starting_structure": "a calculated one from the Alexandria database"}, "ground_state": {"method": "r²SCAN", "program": "dft", "energy_above_hull_meV_per_atom": 37, "magnetic_order": "antiferromagnetic"}, "notes_on_the_results": {"notes": ["With 2% less and more volume (steps of 0.02 in ln V), and the shape and atoms relaxed, in the same magnetic order, the pressure changes by +3.18 and −2.90 GPa, which is a bulk modulus of 152 GPa. Each 1% of volume changes a by 0.31% and c by 0.38%.", "The integral of the spin density's size, which is 0.36 μB per atom, changes by −4.40% when squeezed and by +4.42% when stretched, so d ln m/d ln V is 2.21."]}, "run_times": {"this_property": ["r²SCAN relaxation in a fixed cell, 5 runs (10 atoms, 864 k-points, spin-polarised): from 17 s (2 steps) to 27 s (3 steps) on 16 vCPUs (AMD EPYC), summing to 1.9 min."]}}